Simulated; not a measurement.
{"material": "amorphous Si₁₇Se₈₃", "nominal_atomic_percent": {"Se": 83.0, "Si": 17.0}, "how_its_cells_were_made": "A learned potential (a NEP) cooled 6 melts of about 100 atoms (starting temperature 1200 K) at 0.7 K/ps, under 0.3 GPa, and another, PET-MAD, annealed them. VASP, in r²SCAN+rVV10 without spin, then relaxed each glass's atoms and volume at 0 K. The melts were cooled under a load, which was chosen to bring six trial glasses near their measured densities. So fast a quench leaves more disorder than a real glass has, and the composition may really crystallise or unmix.", "cells": 6, "density": {"method": "The volume that VASP's r²SCAN+rVV10 gave after the learned potential's quench.", "known_error": "It was about 4% under the measured density in 32 chalcogenide glasses and films.", "g_per_cm3": 3.76}, "thermal_conductivity": {"method": "Calculated by the harmonic theory of Allen and Feldman, in r²SCAN+rVV10 without spin, by our plane-wave PAW DFT code. That relaxed each cell's atoms again at its volume, to 0.003 eV/Å, and found its force constants by perturbation theory, at 300 eV and Γ. They were interpolated to 4×4×4 wavevectors, with the long-ranged forces of the Born charges. A mode's diffusivity sums its couplings to the others by the heat flux, and we gave that sum's delta function a Gaussian's standard deviation of 0.4 to 0.41 meV, which is four spacings of the lower half of the modes. The modes have Bose–Einstein statistics, and the structure is frozen at every temperature. Anharmonicity, the long free paths of sound waves, any electrons' heat and a film's interfaces are left out.", "known_error": "It usually reads low, and it failed its check on changes. For about 35 chalcogenide glasses and films at room temperature, it gave a median of about 0.75 of the measured value, and 0.6 to 1.15 for eight in ten. Most bulk selenides read about 0.7, as did Ge₂Sb₂Te₅, the best-measured film, while one laboratory's films and two Te-rich glasses mostly read high. It followed the changes among bulk Ge–Ga–Se glasses, but among like tellurides it did worse than assuming none. Other temperatures are unchecked, and many such glasses soften or crystallise below 600 K.", "numerical_tests": "In tests on about ten chalcogenide cells, another k-point moved the value at 300 K by up to 4%, and the recommended 500 eV by about 1% at most. Leaving out the Born charges' forces lowered it by 2 to 6%. VASP's force constants, with our own sum, gave 7% more in one cell. Twice the atoms moved GeSe₂'s by −1 ± 3%.", "cautions": ["Some of these results are doubtful; see the notes after them."], "at_300_k_w_per_m_k": 0.126, "its_standard_error_over_the_cells": 0.005, "by_cell_at_300_k_w_per_m_k": {"1": 0.135, "2": 0.118, "3": 0.13, "4": 0.109, "5": 0.123, "6": 0.141}, "thermal_diffusivity_at_300_k_mm2_per_s": 0.103, "by_temperature_w_per_m_k": {"100 K": 0.113, "150 K": 0.119, "200 K": 0.123, "250 K": 0.125, "300 K": 0.126, "400 K": 0.127, "500 K": 0.128, "600 K": 0.128}, "notes_on_the_results": {"cautions": ["In cells 3, 5 and 6, some interpolated modes away from Γ are imaginary, and are left out."]}}, "minimum_thermal_conductivity": {"method": "Cahill and Pohl's formula, for comparison, with the speeds of sound from Voigt's averages of VASP's r²SCAN+rVV10 elastic constants. For those a learned potential proposed how the ions follow a strain.", "known_error": "It reads high. For about 35 chalcogenides, the value at 300 K was a median 1.3 times the measured one, and 1.1 to 2.1 for eight in ten. Such cells' Young's moduli average about 14% under the measured ones, so the speeds are probably a little low.", "longitudinal_and_transverse_speeds_km_per_s": [2.03, 1.1], "at_300_k_w_per_m_k": 0.24, "at_high_temperature_w_per_m_k": 0.24}, "thermodynamics": {"method": "Our harmonic sums over the same r²SCAN+rVV10 modes of our DFT code, at constant volume.", "known_error": "They weren't checked against measurements. They leave out anharmonicity, expansion, the glass transition and the configurational entropy.", "heat_capacity_j_per_g_k": {"100 K": 0.227, "150 K": 0.272, "200 K": 0.299, "250 K": 0.316, "300 K": 0.326, "400 K": 0.337, "500 K": 0.343, "600 K": 0.346}, "vibrational_entropy_at_300_k_j_per_k_and_mole_of_atoms": 39.7, "zero_point_energy_mev_per_atom": 32.2}, "vibrations": {"method": "Our sums over the same harmonic r²SCAN+rVV10 modes and Allen–Feldman diffusivities of our DFT code, with the cells pooled. A participation ratio is 1 where all atoms share a mode's energy equally.", "known_error": "They weren't checked against measurements. In four cells of various glasses, VASP's wavenumbers agreed within about 5 cm⁻¹ (root mean square). So small a cell describes the lowest band poorly, and overstates a localised mode's participation ratio.", "columns": ["per cent of the modes", "their mean diffusivity in mm²/s", "per cent of the conductivity at 300 K", "their mean participation ratio at Γ", "per cent of the infrared intensity at Γ, by the Born charges of every cell"], "by_wavenumber_per_cm": {"0 to 50": [18.5, 0.262, 51.1, 0.41, 0.4], "50 to 100": [21.9, 0.134, 30.8, 0.38, 1.6], "100 to 150": [17.6, 0.062, 11.2, 0.29, 1.9], "150 to 200": [3.3, 0.014, 0.5, 0.11, 0.5], "200 to 250": [12.6, 0.011, 1.3, 0.1, 4.4], "250 to 300": [9.2, 0.006, 0.5, 0.06, 2.8], "300 to 350": [1.5, 0.002, 0.0, 0.03, 1.3], "350 to 400": [4.1, 0.032, 1.0, 0.05, 39.1], "400 to 450": [6.0, 0.058, 2.6, 0.08, 36.4], "450 to 500": [5.2, 0.023, 0.9, 0.08, 11.5], "500 to 550": [0.2, 0.002, 0.0, 0.04, 0.1]}}, "dielectric_response": {"method": "Perturbation theory in r²SCAN+rVV10 by our DFT code, on one shifted k-point, with the ions' part from the harmonic modes at Γ. One soft mode can dominate that part in a cell, so these are medians over every cell.", "known_error": "These weren't checked against measurements, and defect levels in a quenched cell's gap can inflate them. In 99 chalcogenide cells the electronic constant was a median 6% above that of a method in VASP, and the static one 9%.", "electronic_dielectric_constant": 5.74, "static_dielectric_constant": 7.03, "mean_born_charges_e": {"Se": -0.46, "Si": 2.26}}, "run_times": ["r²SCAN+rVV10 relaxation, perturbation theory with a field and Allen–Feldman sums in our DFT code, 6 runs (100 atoms): 1,004 to 1,256 s each on 16 vCPUs (AMD EPYC)."]}